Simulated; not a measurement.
{"formula": "Mg2PSe", "space_group": "Cm", "property": "electric field gradients and quadrupole couplings", "method": {"name": "r²SCAN", "program": "dft", "known_error": "In our tests on 74 crystals, 83 quadrupole couplings of various elements lay typically 10% from the measured ones, and within 25% four times in five, though small ones can be far off."}, "notes": ["The gradients are for atoms at rest. Vzz is the tensor's principal value of largest size. A coupling is the size of eQVzz/h, for the isotope's tabulated quadrupole moment Q (Stone, IAEA, INDC(NDS)-0833, 2021). A site's number counts its element's sites in the structure's order.", "The remaining notes are on the crystal's structure and ground state.", "The gap in r²SCAN is typically 20 to 30% too narrow, by our tests."], "caution": "Some of these results are doubtful; see the notes after them.", "structure": {"cell": {"a": 7.391, "b": 4.33, "c": 12.32, "beta": 101.31}, "sites": [["Mg", "2a", 0, 0, 0], ["Mg", "2a", 0.1681, 0, 0.557], ["Mg", "2a", 0.4213, 0, 0.2778], ["Mg", "2a", 0.6672, 0, 0.7694], ["P", "2a", 0.0212, 0, 0.792], ["P", "2a", 0.8497, 0, 0.6151], ["Se", "2a", 0.107, 0, 0.3409], ["Se", "2a", 0.3554, 0, 0.0629]], "relaxed_in": "r²SCAN", "starting_structure": "a calculated one from the Alexandria database"}, "values": {"sites": {"Mg1": {"Vzz_1e21_V_per_m2": 0.43, "asymmetry": 0.18, "Vzz_axis": "at 61° to its shortest bond (to Se)", "isotope": "25Mg", "quadrupole_coupling_size_MHz": 2.06, "highest_NQR_line_MHz": 0.612}, "Mg2": {"Vzz_1e21_V_per_m2": 0.81, "asymmetry": 0.43, "Vzz_axis": "at 86° to its shortest bond (to P)", "isotope": "25Mg", "quadrupole_coupling_size_MHz": 3.89, "highest_NQR_line_MHz": 1.13}, "Mg3": {"Vzz_1e21_V_per_m2": 0.24, "asymmetry": 0.01, "Vzz_axis": "at 85° to its shortest bond (to Se)", "isotope": "25Mg", "quadrupole_coupling_size_MHz": 1.18, "highest_NQR_line_MHz": 0.353}, "Mg4": {"Vzz_1e21_V_per_m2": 2.68, "asymmetry": 0.61, "Vzz_axis": "at 86° to its shortest bond (to P)", "isotope": "25Mg", "quadrupole_coupling_size_MHz": 12.9, "highest_NQR_line_MHz": 3.63}, "P1": {"Vzz_1e21_V_per_m2": 11.7, "asymmetry": 0.22}, "P2": {"Vzz_1e21_V_per_m2": 13.2, "asymmetry": 0.06}, "Se1": {"Vzz_1e21_V_per_m2": -2.01, "asymmetry": 0.81}, "Se2": {"Vzz_1e21_V_per_m2": -1.96, "asymmetry": 0.65}}}, "ground_state": {"method": "r²SCAN", "program": "dft", "energy_above_hull_meV_per_atom": 105, "magnetic_order": "none"}, "notes_on_the_results": {"notes": ["Where the asymmetry is near 1, Vzz's sign and axis say little.", "The remaining notes are on the crystal's structure and ground state.", "The crystal's relaxation began in space group P1 with 8 atoms in the primitive cell, and ended within 0.03 Å of the higher symmetry of space group Cm."]}, "run_times": {"this_property": ["r²SCAN single point with electric field gradients (8 atoms, 243 k-points): 14 s on 16 vCPUs (Intel Xeon)."]}}